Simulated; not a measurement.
{"formula": "KPt2Se3", "space_group": "R-3m", "property": "lattice thermal conductivity", "of": {"temperature_K": 600}, "method": {"name": "the phonons' Boltzmann equation with three-phonon, four-phonon and isotope scattering, and wave-like tunnelling between branches, on forces from r²SCAN+rVV10", "program": "The DFT code, phono3py 4.13 and FourPhonon 1.3, with our own scripts for the force constants", "known_error": "In our test of r²SCAN near 300 K on 44 crystals that are bonded in three dimensions, it lay typically 13% above single crystals' measured values and 50% above polycrystals', and one in ten was off by a factor of 2."}, "notes": ["The crystal is taken as perfectly ordered, and any mixing of its elements on one kind of site, as in a solid solution, would usually lower the conductivity, and greatly if their masses differ widely.", "The conductivity is a mean over directions, for the perfect lattice as it is at 0 K, whether or not that survives to this temperature.", "The force constants were fitted to the forces in 90 randomly displaced supercells, with Born charges found by perturbation theory with r²SCAN.", "The strongest bonds set the cubic forces' share, which says little of a loosely held atom.", "The carriers' medians are weighted by the heat that each mode carries, and that of the free path needn't be the product of the other two. These medians follow whichever modes still carry the heat, so more scattering can raise them.", "The carriers' speed along a direction is only its part that way, and the figures that name no direction are of the mean.", "Branches are counted from the lowest at each wavevector.", "The phonons' mesh has 729 wavevectors, and a listed mode's share of the heat is that of all its equivalent wavevectors together. The modes nearest Γ also stand for the longer waves that the mesh misses, so their shares, and those of the lowest frequencies, depend on the mesh. The four-phonon rates are sampled at random, so the lifetime and share of a mode that is scattered mostly that way can be far off.", "Tunnelling between branches is in the conductivity, and is left out of the shares of the heat and of the medians.", "An element's sites are numbered in the order in which the structure lists them.", "Wavevectors q are in the reciprocal axes of the conventional cell.", "The values leave out spin–orbit coupling.", "The remaining notes are on the crystal's structure and ground state.", "With spin–orbit coupling a gap in r²SCAN+rVV10 is usually too narrow, so it needn't be nearer the real one than the gap without."], "caution": "The crystal's structure or ground state is in some doubt; see the notes after the results.", "values": {"conductivity_W_per_m_K": 1.7, "conductivity_by_axis_W_per_m_K": {"a": 2.3, "b": 2.3, "c": 0.49}, "isotopically_pure_conductivity_W_per_m_K": 1.7, "conductivity_in_100_nm_grains_W_per_m_K": 1.2, "conductivity_by_axis_within_one_100_nm_grain_W_per_m_K": {"a": 1.6, "b": 1.6, "c": 0.38}, "frequency_below_which_heat_is_carried_in_100_nm_grains_cm-1": {"50%": 34, "90%": 124}, "percent_of_heat_by_the_lowest_three_branches_in_100_nm_grains": 66, "lattice_thermal_diffusivity_mm2_per_s": 1.0, "isochoric_heat_capacity_MJ_per_m3_K": 1.64, "heat_carriers": {"median_free_path_nm": 29, "median_speed_km_per_s": 1.7, "median_lifetime_ps": 16, "percent_of_heat_capacity_that_carries_half_the_heat": 0.81}, "heat_carriers_along_the_best_direction": {"median_speed_km_per_s": 1.4, "median_lifetime_ps": 16, "percent_of_heat_capacity_that_carries_half_the_heat": 0.54}, "heat_carriers_along_the_worst_direction": {"median_speed_km_per_s": 0.82, "median_lifetime_ps": 19, "percent_of_heat_capacity_that_carries_half_the_heat": 0.35}, "frequency_below_which_heat_is_carried_cm-1": {"50%": 27, "90%": 91}, "percent_of_heat_by_frequency_cm-1": {"0 to 20": 29, "20 to 40": 40, "40 to 60": 11, "60 to 80": 6, "80 to 100": 5, "100 to 120": 1, "120 to 140": 2, "140 to 160": 1, "over 160": 4}, "percent_of_heat_by_branch": {"1": 14, "2": 37, "3": 25, "4": 5, "5": 2, "6": 2, "7 to 36": 15}, "modes_that_carry_the_most_heat": [{"branch": 3, "at": "q = (1/9, 0, 0)", "equivalent_wavevectors": 6, "frequency_cm-1": 20, "speed_km_per_s": 3.4, "lifetime_ps": 53, "percent_of_heat": 7.6}, {"branch": 2, "at": "q = (1/9, 0, 0)", "equivalent_wavevectors": 6, "frequency_cm-1": 11, "speed_km_per_s": 1.9, "lifetime_ps": 160, "percent_of_heat": 7.6}, {"branch": 2, "at": "q = (1/9, 1/9, 1/3)", "equivalent_wavevectors": 12, "frequency_cm-1": 21, "speed_km_per_s": 1.9, "lifetime_ps": 39, "percent_of_heat": 2.8}, {"branch": 3, "at": "q = (1/9, 0, 1/3)", "equivalent_wavevectors": 6, "frequency_cm-1": 22, "speed_km_per_s": 2.9, "lifetime_ps": 26, "percent_of_heat": 2.5}, {"branch": 2, "at": "q = (0, 1/9, 1/3)", "equivalent_wavevectors": 6, "frequency_cm-1": 13, "speed_km_per_s": 1.7, "lifetime_ps": 78, "percent_of_heat": 2.5}, {"branch": 2, "at": "q = (1/9, 1/9, 0)", "equivalent_wavevectors": 6, "frequency_cm-1": 20, "speed_km_per_s": 2.0, "lifetime_ps": 56, "percent_of_heat": 2.3}, {"branch": 3, "at": "q = (0, 1/9, 1/3)", "equivalent_wavevectors": 6, "frequency_cm-1": 22, "speed_km_per_s": 3.0, "lifetime_ps": 22, "percent_of_heat": 2.2}, {"branch": 2, "at": "q = (1/9, 0, 1/3)", "equivalent_wavevectors": 6, "frequency_cm-1": 14, "speed_km_per_s": 1.8, "lifetime_ps": 55, "percent_of_heat": 2.0}], "heat_capacity_weighted_anharmonic_linewidth_percent_of_frequency": 2.7, "cubic_forces_at_classical_thermal_displacements_percent_of_harmonic": 25, "four_phonon_percent_of_heat_carrying_phonons_scattering": 18, "tunnelling_percent_of_conductivity": 8}, "structure": {"cell": {"a": 7.38, "c": 18.988}, "sites": [["K", "6c", 0, 0, 0.2008], ["Pt", "3a", 0, 0, 0], ["Pt", "9e", 0.5, 0, 0], ["Se", "18h", 0.1626, 0.8374, 0.6003]], "relaxed_in": "r²SCAN+rVV10", "starting_structure": "a calculated one from the Materials Project"}, "ground_state": {"method": "r²SCAN+rVV10", "program": "dft", "energy_above_hull_meV_per_atom": 0, "magnetic_order": "none"}, "notes_on_the_results": {"notes": ["The conductivity would be 21% higher without four-phonon scattering, and unchanged in the relaxation-time approximation.", "Our own correction for the longest sound waves, which phono3py's mesh samples poorly, gives 12% of the conductivity.", "The grains' walls are taken to scatter every phonon. The conductivity in grains includes 0.13 W/(m K) of tunnelling, which was calculated again with the walls' scattering added to the modes' widths. The values by axis within one grain include tunnelling.", "Tunnelling isn't calculated again for the mean values without four-phonon scattering and with one isotope of each element, but is held at 0.13 W/(m K).", "By the fitted force constants, the lowest optical mode at Γ is 53 cm⁻¹, with 44% of its kinetic energy on Pt (43% on Pt2), 38% on K and 18% on Se; and the lowest mode of the waves that double the cell, at q = (0, 0, 3/2), is 19 cm⁻¹, moving the atoms mostly perpendicular to c, with 61% of its kinetic energy on Pt (45% on Pt2 and 16% on Pt1) and 39% on Se. Under 40 cm⁻¹ the fit can be off by tens of cm⁻¹, and can hide a weak instability. A mode can be low because its atoms are heavy, so these shares needn't show which atom is held most loosely.", "A separate calculation of its harmonic spectrum, by frozen waves, found no imaginary mode at its own wavevectors.", "The remaining notes are on the crystal's structure and ground state.", "At its size, the gap in r²SCAN+rVV10 is typically 20 to 40% too narrow, by our tests, and can be under half the real one."]}, "run_times": {"this_property": ["Drawing of randomly displaced supercells: 1 s on 4 vCPUs (AMD EPYC).", "r²SCAN+rVV10 single point, 94 runs: from 10 s (36 atoms, 9 k-points) to 40 s (60 atoms, 12 k-points) on 16 vCPUs (AMD EPYC), summing to 32 min.", "r²SCAN DFPT permittivity and Born charges with their ground state (12 atoms, 108 k-points, further k-points of its own for the field's response): 56 s on 16 vCPUs (AMD EPYC).", "phono3py and FourPhonon, phonon Boltzmann transport with three-phonon scattering and randomly sampled four-phonon processes, after a fit of force constants to given forces (12 atoms, 729 three-phonon q-points): 3.9 min on 16 vCPUs (AMD EPYC).", "Together these used 9.7 vCPU-hours."]}}